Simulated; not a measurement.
{"formula": "MoPt2Cu", "space_group": "Pmmm", "property": "orbital make-up of the electronic states", "method": {"name": "r²SCAN, with Löwdin's projections of the states", "program": "our DFT code", "known_error": "In our tests on 61 crystals, our DFT code and VASP agreed within 0.05 eV on a centre and 1 point on a share nine times in ten, but another choice of orbitals often changes a share by 10 to 60% of itself, and typically moves a centre by 0.1 eV, or by 0.3 for an early metal's d and 0.7 for a metal's p."}, "notes": ["Our DFT code projects the states on free atoms' orbitals, made orthogonal by Löwdin's method, and our own script averages over energy, so counts and shares are approximate.", "A shell's centre is the mean energy of the middle 80% of its filled states, over all its element's atoms, and its marks are the means around their 10% and 90% points. Its count includes its share of the bonds, so a formally empty shell has one too.", "Energies are from the Fermi level, and states are counted down to −12 eV, or −17 for Mo 4d. A shell may have gaps between its marks, so its centre is a mean and needn't be a level. Weight in a distant band can pull a mark far out, and the centre too.", "Densities of states are of both spins, and are converged to about 5%, except beside narrow peaks and in dips. Those at the Fermi level are averaged over about 0.1 eV, so beside a steep edge they take in its tail.", "The rest of the states lies in shells that aren't named, such as most elements' outer s, or in no orbital, as between the atoms. Most metals' empty p shells aren't projected on, so their neighbours' counts and shares take in part of that weight.", "These states are calculated without spin–orbit coupling, which would split Pt 5d."], "caution": "The crystal's structure or ground state is in some doubt; see the notes after the results.", "structure": {"cell": {"a": 2.751, "b": 3.859, "c": 5.418}, "sites": [["Mo", "1a", 0, 0, 0], ["Pt", "2t", 0.5, 0.5, 0.2515], ["Cu", "1c", 0, 0, 0.5]], "relaxed_in": "r²SCAN", "starting_structure": "a calculated one from the Alexandria database"}, "values": {"filled_shells": {"Mo 4d": {"electrons_per_atom": 5.2, "centre_eV": -3.14, "lower_mark_eV": -6.3, "upper_mark_eV": -0.4}, "Pt 5d": {"electrons_per_atom": 8.9, "centre_eV": -4.19, "lower_mark_eV": -6.3, "upper_mark_eV": -1.7}, "Cu 3d": {"electrons_per_atom": 9.7, "centre_eV": -2.83, "lower_mark_eV": -4.6, "upper_mark_eV": -1.7}}, "states_at_the_fermi_level_per_eV_per_atom": 0.55, "mean_states_per_eV_per_atom_in_ranges_from_the_fermi_level": {"−1.5 to 0 eV": 0.64, "−0.3 to 0 eV": 0.64, "0 to 0.3 eV": 0.66, "0 to 1.5 eV": 0.72}, "shares_at_the_fermi_level_percent": {"Mo 4d": 47, "Pt 5d": 34, "Cu 3d": 8, "the rest": 10}, "states_at_the_fermi_level_per_eV_per_atom_of_its_element": {"Mo 4d": 1.04, "Pt 5d": 0.38, "Cu 3d": 0.17}}, "ground_state": {"method": "r²SCAN", "program": "our DFT code", "energy_above_hull_meV_per_atom": 66, "magnetic_order": "antiferromagnetic"}, "notes_on_the_results": {"notes": ["Within 1.5 eV of the Fermi level the density of states, per eV and atom and averaged over about 0.1 eV, is highest (1.09) at the lower end of that range. Within 1.5 eV of the Fermi level it is lowest (0.49) at −0.80 eV.", "The remaining notes are on the crystal's structure and ground state.", "Only some starts reach its moments, and DFT often gives such a metal moments that the real one lacks, so this one's may not be real."]}, "run_times": {"this_property": ["Our DFT code, r²SCAN single point with density of states (8 atoms, 468 k-points, 2,904-point k-mesh for the density of states, spin-polarised): 58 s on 16 vCPUs (Intel Xeon)."]}}